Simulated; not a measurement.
{"formula": "Li2In2SiSe6", "space_group": "Cc", "property": "point defect", "of": {"defect": "Sn on In's site", "site": ["In", "4a", 0.0222, 0.4035, 0.3127]}, "method": {"name": "HSE06 supercell at one k-point, with the atoms held where r²SCAN+rVV10 left them after a search in PBEsol, and corrected for its size", "program": "VASP 6.6.1, with our DFT code for the band gap and the permittivities, and pydefect 0.10.1 for the correction"}, "notes": ["Charges from +1 to −1 were calculated, in a supercell of 66 atoms whose images lie 12.6 Å apart. There, at one mean-value k-point, away from Γ, VASP relaxed twelve defect structures with PBEsol, and then, with r²SCAN+rVV10, the best at each charge that the defect held. A relaxation stops, often at its first step in the second functional, once it is predicted to gain under 4 meV more in the first or 8 meV in the second, and that gain is counted. One that runs out of steps may have up to 50 meV left. The size correction (after Kumagai and Oba) uses a static permittivity of 8.8 to 10.7 by axis. Of two sites it is on the one that is lowest at a charge of +1, by 0.01 eV in PBEsol. Its other charges were started only there, and on another site its levels may differ.", "Only the nearest neighbours are listed, so longer bonds may be left out.", "The remaining notes are on the crystal's structure and ground state.", "The gap in r²SCAN+rVV10 is typically 20 to 30% too narrow, by our tests."], "caution": "Some of these results are doubtful; see the notes after them.", "values": {"host_band_gap_eV": 2.46, "stable_charges": [1, 0, -1], "transition_levels": [{"charges": "+1/0", "above_valence_band_eV": 1.71, "below_conduction_band_eV": 0.74}, {"charges": "0/-1", "above_valence_band_eV": 1.86, "below_conduction_band_eV": 0.6}]}, "structure": {"cell": {"a": 12.67, "b": 7.368, "c": 12.614, "beta": 109.92}, "sites": [["Li", "4a", 0, 0.1016, 0], ["Li", "4a", 0.2102, 0.3007, 0.6654], ["In", "4a", 0.0222, 0.4035, 0.3127], ["In", "4a", 0.3441, 0.0674, 0.0095], ["Si", "4a", 0.2749, 0.2328, 0.2516], ["Se", "4a", 0.0178, 0.2544, 0.4978], ["Se", "4a", 0.1979, 0.2638, 0.0627], ["Se", "4a", 0.2044, 0.0191, 0.8029], ["Se", "4a", 0.2305, 0.4795, 0.335], ["Se", "4a", 0.3959, 0.2364, 0.6222], ["Se", "4a", 0.4635, 0.2485, 0.3021]], "relaxed_in": "r²SCAN+rVV10", "starting_structure": "a measured one from the Crystallography Open Database"}, "ground_state": {"method": "r²SCAN+rVV10", "program": "our DFT code", "energy_above_hull_meV_per_atom": 0, "magnetic_order": "none"}, "notes_on_the_results": {"notes": ["VASP then ran HSE06 on three of the defect's structures and on the perfect cell, with the atoms held. Those are the states that were stable in r²SCAN or might become so, and the hybrid hasn't tested any other charge. The valence-band top is the perfect cell's highest level, moved by r²SCAN's step from its k-point to the true top, and the gap of 2.5 eV is HSE06's by our DFT code.", "As the Fermi level rises through the gap, the defect's charge goes from +1 to 0, then −1. (+1/0) lies 1.71 eV above the valence-band top and 0.74 eV below the conduction-band bottom. (0/−1) lies 1.86 eV above the valence-band top and 0.60 eV below the conduction-band bottom.", "Counting from the valence-band top, the study from r²SCAN+rVV10's energies, in the same gap, has (+1/0) at 1.57 eV; (0/−1) at 1.82 eV.", "At a charge of +1, it has 4 Se at 2.57 Å, where In had 4 Se at 2.60 to 2.64 Å. At a charge of 0, with one unpaired electron and 87% of the atoms' spin on one Sn and three Se, it has 4 Se at 2.72 to 2.74 Å, where In had 4 Se at 2.60 to 2.64 Å. At a charge of −1, it has 5 Se at 2.84 to 3.45 Å, where In had 4 Se at 2.60 to 2.64 Å, and lies 0.5 Å off the site.", "The charge 0 is stable by only 0.08 eV, which is within this method's error, so it may not be stable at all. HSE06 often makes so wide a gap too narrow, by a few tenths of an eV or, in the widest, by over 2 eV, so levels may lie further from one edge or both than is given, and one just inside the true gap may be missed."], "on_the_method": {"known_error": "Twenty donors' levels were 0.13 eV from measured ones on average, but the eight deeper than 0.1 eV were 0.3 off and the worst 1.2."}}, "run_times": {"this_property": ["Our DFT code, r²SCAN single point (22 atoms, 24 k-points): 23 s on 4 vCPUs (AMD EPYC).", "Our DFT code, r²SCAN single point (22 atoms, 75 k-points): 15 s on 16 vCPUs (AMD EPYC).", "Our DFT code, r²SCAN single point with band energies (22 atoms, 24 k-points, bands at 54 k-points): 36 s on 16 vCPUs (Intel Xeon).", "Our DFT code, r²SCAN single point with band energies (22 atoms, 24 k-points, bands at 5 k-points): 22 s on 4 vCPUs (AMD EPYC).", "Our DFT code, HSE06 single point (22 atoms, 24 k-points): 2.8 min on 32 vCPUs (Intel Xeon).", "Our DFT code, r²SCAN single point with band energies (22 atoms, 32 k-points, bands at 4 k-points): 57 s on 4 vCPUs (Intel Xeon).", "Our DFT code, r²SCAN DFPT Γ-point phonons, permittivity and Born charges with their ground state (22 atoms, 30 k-points, further k-points of its own for the field's response): 7.0 min on 16 vCPUs (Intel Xeon).", "pydefect, finite-size charge corrections, 13 runs: 2 to 3 s each on 4 vCPUs (Intel Xeon), summing to 27 s.", "Its runs, timed or not, include those on the perfect crystal, and the semilocal search for the defect's structures."]}}